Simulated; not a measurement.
{"formula": "C6H18HgMnN4Sb2Se5", "space_group": "P-1", "property": "refractive index and optical absorption", "method": {"name": "r²SCAN+rVV10 by independent particles, moved to HSE06's gap, without excitons, local fields, phonons or spin–orbit coupling", "program": "dft", "known_error": "We have no test on magnets, and in our tests on 54 other crystals with direct gaps over 1.2 eV, it missed the refractive index measured below the gap by 3% on average."}, "notes": ["The onsets share the error of HSE06's gap. In our tests on eight chalcogenides of divalent manganese, HSE06 missed the measured gap by 0.3 eV on average, and was about 1 eV too narrow in the one oxide.", "Coordinates of k are in the reciprocal axes of the conventional cell.", "The remaining notes are on the crystal's structure and ground state.", "Without a U, the gap in r²SCAN+rVV10 of a compound with moments on an open d shell can be several times too narrow.", "r²SCAN+rVV10 can choose the wrong magnetic order, or give one to a crystal that really has none."], "values": {"refractive_index_at_long_wavelengths": 2.41, "electronic_permittivity": 5.82, "refractive_index_at_589_nm": 2.93, "refractive_index_at_589_nm_by_polarisation": {"at 9° from c": 2.48, "at 44° from a": 2.58, "at 45° from b": 3.6}, "birefringence_at_long_wavelengths": 0.34, "birefringence_at_589_nm": 1.122, "abbe_number": null, "onset_of_direct_absorption_at_1_per_μm_eV": 2.15, "onset_above_band_gap_eV": 0.0, "onset_of_direct_absorption_at_10_per_μm_eV": 2.62, "direct_absorption_at_589_nm_per_μm": 0, "efficiency_of_an_ideal_solar_cell_0.5_μm_thick_by_direct_absorption_percent": 19.6}, "structure": {"cell": {"a": 7.51, "b": 10.675, "c": 12.544, "alpha": 69.18, "beta": 78.74, "gamma": 87.26}, "sites": [["N", "2i", -0.0035, 0.285, 0.2723], ["N", "2i", 0.1364, 0.9587, 0.2467], ["N", "2i", 0.206, 0.2236, 0.083], ["N", "2i", 0.4734, 0.2268, 0.2136], ["H", "2i", -0.0136, 0.1194, 0.0709], ["H", "2i", -0.0008, 0.9383, 0.2695], ["H", "2i", 0.0485, 0.3723, 0.272], ["H", "2i", 0.0404, 0.3645, 0.9806], ["H", "2i", 0.1074, 0.7446, 0.6577], ["H", "2i", 0.1522, 0.7739, 0.8269], ["H", "2i", 0.1399, 0.9039, 0.0983], ["H", "2i", 0.1614, 0.6001, 0.8516], ["H", "2i", 0.1652, 0.4265, 0.0582], ["H", "2i", 0.1766, 0.1372, 0.9582], ["H", "2i", 0.196, 0.8752, 0.2941], ["H", "2i", 0.3431, 0.974, 0.1047], ["H", "2i", 0.3696, 0.6541, 0.9514], ["H", "2i", 0.4038, 0.3322, 0.9347], ["H", "2i", 0.4258, 0.4143, 0.0976], ["H", "2i", 0.4413, 0.8516, 0.7833], ["H", "2i", 0.4666, 0.1719, 0.0191], ["H", "2i", 0.5149, 0.2757, 0.2617], ["Hg", "2i", 0.1628, 0.3332, 0.7202], ["Mn", "2i", 0.2012, 0.1335, 0.286], ["Sb", "2i", 0.2954, 0.574, 0.3793], ["Sb", "2i", 0.4323, 0.1714, 0.5315], ["C", "2i", 0.0722, 0.6863, 0.8362], ["C", "2i", 0.0874, 0.3399, 0.0633], ["C", "2i", 0.1349, 0.1181, 0.0517], ["C", "2i", 0.1952, 0.9814, 0.1216], ["C", "2i", 0.3955, 0.262, 0.0244], ["C", "2i", 0.4889, 0.3214, 0.0929], ["Se", "2i", 0.1301, 0.3423, 0.4951], ["Se", "2i", 0.1661, 0.6195, 0.1917], ["Se", "2i", 0.2463, -0.003, 0.4953], ["Se", "2i", 0.3404, 0.096, 0.7549], ["Se", "2i", 0.4034, 0.5227, 0.6884]], "relaxed_in": "r²SCAN+rVV10", "starting_structure": "a measured one from the Crystallography Open Database"}, "ground_state": {"method": "r²SCAN+rVV10", "program": "dft", "energy_above_hull_meV_per_atom": 70, "magnetic_order": "antiferromagnetic"}, "notes_on_the_results": {"notes": ["Every transition is moved up by 0.47 eV, which makes the least direct gap 2.15 eV, as in HSE06. That is also its band gap.", "The transition across r²SCAN+rVV10's least direct gap, at the zone-boundary point k = (0.5, 0, 0.5), is allowed: its Kane energy 2|p|²/m is 1.64 eV, as a mean over polarisations.", "Some polarisation reaches 1 per μm at 2.15 eV, and at 2.67 eV all of them do, a spread of 0.52 eV. The first polarisation lies at 39° from b and the last nearly perpendicular to the ab plane, 89° apart.", "Up to 9 eV, the mean ε₂, smoothed by 0.1 eV, has peaks of 6.4 at 4.4 eV and 4.8 at 6.4 eV.", "The mean index rises by 0.1203 from 656 to 486 nm, for an Abbe number of 16.2, which doesn't count, since the crystal absorbs at or near those wavelengths.", "Sunlight (AM1.5G) offers 11.6 mA/cm² above the band gap of 2.15 eV, of which a film 500 nm thick on a mirror, with no reflection at its front, absorbs 11.5. With only the radiative loss of a perfect absorber with that gap, a film's efficiency would be 19.6%.", "In a magnet one shift for all transitions is crude, and those within an ion's own shell, which colour many such crystals, are missing. Local fields would lower the index and the absorption most for light polarised perpendicular to its layers. In our tests on four layered semiconductors, that index less the one within the layers was 0.2 to 0.6 too high, so a large birefringence may be half the real one, and a small one many times too small or of the wrong sign. If p, d or f levels of Hg and Sb form a band edge, spin–orbit coupling mixes them, which can shrink the spread between polarisations."]}, "run_times": {"this_property": ["HSE06 single point with band energies (74 atoms, 6 k-points, bands at 9 k-points, spin-polarised): 3.2 min on 32 vCPUs (AMD EPYC).", "PBEsol+U single point (74 atoms, 4 k-points, spin-polarised): 11 s on 16 vCPUs (AMD EPYC).", "HSE06 single point (74 atoms, 6 k-points, spin-polarised): 91 s on 32 vCPUs (AMD EPYC).", "r²SCAN+rVV10 single point with independent-particle optics (74 atoms, 45 k-points, 421 bands, k·p interpolation between the k-points, spin-polarised): 5.5 min on 16 vCPUs (AMD EPYC).", "r²SCAN+rVV10 single point with independent-particle optics (74 atoms, 45 k-points, 1 k-point for the optics, 111 empty bands, spin-polarised): 8.9 min on 16 vCPUs (AMD EPYC).", "Together these used 6.4 vCPU-hours."]}}